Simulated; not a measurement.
{"formula": "Fe2PtCu", "space_group": "Cmmm", "property": "Bader charges", "method": {"name": "r²SCAN, with Bader's analysis of the density", "program": "our DFT code", "known_error": "In our tests on over 100 crystals, our DFT code's and VASP's mean charges of an element differed by 0.01 e in the median, and by about 0.3 e at most, in perchlorates, where our DFT code's match a calculation with all the electrons."}, "notes": ["A Bader charge is not an oxidation state: in a salt it's usually smaller, and in an alloy it also counts how the atoms share the space.", "Our own script averages the atoms' charges, and gives any maximum of the density on a bond between two like atoms of a non-metal or metalloid to those atoms.", "Electrons between the atoms, as in an electride, count as an atom's unless the density has a maximum there.", "The values leave out spin–orbit coupling.", "The remaining notes are on the crystal's structure and ground state.", "r²SCAN puts the magnetic metals Cr, Fe and Co too low in energy beside many of their compounds, so one that has been made can seem unstable, most of all where that element is among its competing phases.", "r²SCAN can give a metal moments that are too large, or that the real one lacks, and can choose the wrong order."], "structure": {"cell": {"a": 5.16, "b": 7.547, "c": 2.667}, "sites": [["Fe", "4e", 0.25, 0.25, 0], ["Pt", "2c", 0.5, 0, 0.5], ["Cu", "2d", 0, 0, 0.5]], "relaxed_in": "r²SCAN", "starting_structure": "a calculated one from the Alexandria database"}, "values": {"mean_charges_e": {"Fe": 0.53, "Pt": -0.97, "Cu": -0.09}, "mean_basin_volumes_Å3": {"Fe": 10.9, "Pt": 18.0, "Cu": 12.2}}, "ground_state": {"method": "r²SCAN", "program": "our DFT code", "energy_above_hull_meV_per_atom": 66, "magnetic_order": "ferromagnetic"}, "run_times": {"this_property": ["Our DFT code, r²SCAN single point with Bader charges (4 atoms, 3,888 k-points, spin-polarised): 37 s on 16 vCPUs (Intel Xeon)."]}}